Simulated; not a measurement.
{"formula": "Sc2MgPt3", "space_group": "P4/mmm", "property": "relaxed structure and formation energy", "method": {"name": "r²SCAN", "program": "our DFT code", "known_error": "On alloys and other crystals with few anions or none in our tests, it missed measured formation enthalpies by 0.05 eV per atom and volumes by 1.5% on average. Its competing phases and elements may have used any of our builds. Put on one zero, their energies agreed within 0.13 meV per atom in nine of ten, but about one magnetic run in fifty ended in another state."}, "notes": ["A learned potential took the relaxation's first steps, and DFT finished it. No distortion of lower symmetry was looked for, except any that an order of spins or orbitals brings, so the crystal may be unstable against one.", "The values with spin–orbit coupling rest on a further run, with no atom moved. All the others leave it out. In our tests on six compounds, our DFT code and VASP differed by 0.01 eV per atom on average in the coupling's effect on the formation energy.", "The hull is built from a list of measured and predicted phases of these elements, in the same method. Most of those were relaxed by a learned potential and then loosely by DFT, which in a few left the potential's cell as it was.", "In our tests the cohesive energies of 22 transition metals missed by 0.4 eV per atom on average, and a compound carries its elements' errors in proportion.", "The states at the Fermi level are averaged over about 0.1 eV.", "A label such as Pt1 counts that element's sites, in the structure's order.", "The formation energy is relative to hcp Sc (ferromagnetic in r²SCAN, unlike the real metal; the moments lower that metal by about 40 meV per Sc atom), hcp Mg and fcc Pt.", "Our list of phases has no other structure of this formula, so none was compared."], "values": {"formation_energy_eV_per_atom": -1.189, "energy_above_hull_meV_per_atom": 10, "cohesive_energy_eV_per_atom": 5.66, "band_gap_eV": 0.0, "states_at_fermi_level_per_eV_per_atom": 0.43, "unenhanced_sommerfeld_coefficient_mJ_per_K2_per_mol_of_atoms": 1.02, "density_g_per_cm3": 11.36, "volume_Å3_per_atom": 17.04, "magnetic_order": "none", "formation_energy_with_spin_orbit_eV_per_atom": -1.153, "band_gap_with_spin_orbit_eV": 0.0, "states_at_fermi_level_with_spin_orbit_per_eV_per_atom": 0.43, "dimensions_of_bonding": 3, "is_polar": false, "nearest_neighbours_Å": {"Mg–Pt": 2.79, "Sc–Pt": 2.79}, "neighbours": {"Sc": "8 Pt (4 at 2.79 and 4 at 2.85 Å), 1 Mg at 3.13 Å and 5 Sc (4 at 3.27 and 1 at 3.33 Å)", "Mg": "8 Pt at 2.79 Å, 2 Sc at 3.13 Å and 4 Mg at 3.27 Å", "Pt1": "8 Sc at 2.85 Å and 6 Pt (2 at 3.23 and 4 at 3.27 Å)", "Pt2": "4 Mg at 2.79 Å, 4 Sc at 2.79 Å and 6 Pt (1 at 3.12, 1 at 3.23 and 4 at 3.27 Å)"}, "lowest_mixture_of_other_formulas": [{"formula": "ScMgPt2", "space_group": "P4/mmm", "share_of_atoms": 0.667, "formation_energy_eV_per_atom": -1.14, "structure_is_from": "OQMD"}, {"formula": "ScPt", "space_group": "Cmcm", "share_of_atoms": 0.333, "formation_energy_eV_per_atom": -1.32, "structure_is_from": "OQMD"}], "energy_above_that_mixture_meV_per_atom": 10}, "structure": {"cell": {"a": 3.266, "c": 9.586}, "sites": [["Sc", "2g", 0, 0, 0.3265], ["Mg", "1a", 0, 0, 0], ["Pt", "1d", 0.5, 0.5, 0.5], ["Pt", "2h", 0.5, 0.5, 0.163]], "relaxed_in": "r²SCAN", "before_relaxation": {"source": "a calculated one from the Alexandria database", "space_group": "P4/mmm", "cell": {"a": 3.248, "c": 9.866}, "sites": [["Sc", "2g", 0, 0, 0.3268], ["Mg", "1a", 0, 0, 0], ["Pt", "1d", 0.5, 0.5, 0.5], ["Pt", "2h", 0.5, 0.5, 0.1649]]}}, "notes_on_the_results": {"notes": ["The ScPt in the mixture lies 15 meV per atom below a measured form, which is in space group Pm-3m (COD 1523662).", "The relaxed crystal is itself among the listed phases, one from Alexandria.", "No lower state came from starting with parallel spins."]}, "run_times": {"relaxation_and_ground_state": ["The learned potential PET-MAD, first guess at the structure, which DFT may not use (6 atoms): 13 s on 4 vCPUs (Intel Xeon).", "Our DFT code, r²SCAN single point, 5 runs (6 atoms): from 6 s (324 k-points, light settings) to 11 s (864 k-points) on 4 vCPUs (AMD EPYC), summing to 45 s.", "Our DFT code, r²SCAN relaxation (6 atoms, 384 k-points, 5 steps): 13 s on 4 vCPUs (AMD EPYC).", "Our DFT code, r²SCAN relaxation (6 atoms, 864 k-points, 5 steps): 11 s on 16 vCPUs (AMD EPYC).", "Our DFT code, r²SCAN single point with band energies (6 atoms, 432 k-points, bands at 205 k-points): 15 s on 4 vCPUs (AMD EPYC).", "Our DFT code, r²SCAN single point with density of states (6 atoms, 243 k-points, 1,944-point k-mesh for the density of states): 12 s on 4 vCPUs (AMD EPYC).", "Our DFT code, r²SCAN+SOC single point with density of states (6 atoms, 243 k-points, 1,944-point k-mesh for the density of states): 14 s on 16 vCPUs (AMD EPYC).", "Together these used 13 vCPU-minutes."]}}